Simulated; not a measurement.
{"formula": "Rb2NaRhCl6", "space_group": "P-3m1", "property": "lattice thermal conductivity", "of": {"temperature_K": 600}, "method": {"name": "the phonons' Boltzmann equation with three-phonon, four-phonon and isotope scattering, and wave-like tunnelling between branches, on forces from r²SCAN+rVV10", "program": "The DFT code, phono3py 4.13 and FourPhonon 1.3, with our own scripts for the force constants", "known_error": "In our tests near 300 K, some in PBEsol, crystals that were too anharmonic for this method or had imaginary modes came out at 0.3 to 4 times the measured value."}, "notes": ["The crystal is taken as perfectly ordered, and any mixing of its elements on one kind of site, as in a solid solution, would usually lower the conductivity, and greatly if their masses differ widely.", "Wavevectors q are in the reciprocal axes of the conventional cell.", "The remaining notes are on the crystal's structure and ground state.", "In our tests on compounds of Rh, Ir, Pd, Pt or Au with oxygen or a halogen, the gap in r²SCAN+rVV10 was typically 30 to 50% narrower than HSE06's, which may itself be too wide."], "caution": "Some of these results are doubtful; see the notes after them.", "values": {"conductivity_W_per_m_K": null}, "structure": {"cell": {"a": 6.935, "c": 6.428}, "sites": [["Rb", "2d", "1/3", "2/3", 0.2949], ["Na", "1a", 0, 0, 0], ["Rh", "1b", 0, 0, 0.5], ["Cl", "6i", 0.1612, 0.8388, 0.7109]], "relaxed_in": "r²SCAN+rVV10", "starting_structure": "a calculated one, made by putting other elements into a structure from the Materials Project or the Crystallography Open Database and relaxing it with the learned potential PET-OMat"}, "ground_state": {"method": "r²SCAN+rVV10", "program": "dft", "energy_above_hull_meV_per_atom": 5, "magnetic_order": "none"}, "notes_on_the_results": {"notes": ["The conductivity isn't settled, since in displacements as large as thermal motion's at 600 K the cubic forces are 32.2% of the harmonic ones, and we trust force constants of the lattice at rest only up to 30%. The fitted force constants give no imaginary phonon.", "Its phonons' widths are on average 14.3% of their frequencies, where we trust this perturbation theory only up to 8%. Without four-phonon scattering, whose calculated rates are unsure once they are so high, the mean width would be 8.5%. The solution itself came to 0.45 W/(m K), as a mean over directions. That and the figures below may be far off, and count as no values. In our tests, crystals that were too anharmonic mostly came out at 0.4 to 0.9 times their measured conductivities, but CuI at 4 times. The force constants were fitted to the forces in 96 randomly displaced supercells, with Born charges found by perturbation theory with r²SCAN.", "By direction, the solution came to 0.38 W/(m K) in the plane of a and b, and 0.60 along c.", "The heat capacity is 1.52 MJ/(m³ K). In displacements as large as classical thermal motion's, the cubic forces are 32% of the harmonic ones. The strongest bonds set that figure, which says little of a loosely held atom. Over all the modes, most of which carry little heat, the phonons' widths are on average 14.3% of their frequencies, and would be 8.5% without four-phonon scattering. Four-phonon collisions make 25% of the scattering of those that carry the heat.", "Half of the heat is carried by phonons below 31 cm⁻¹, and nine tenths below 127, in a spectrum that reaches 326 and whose widest gap runs from 218 to 268. Half is carried by free paths of over 3.2 nm, in modes that hold 1.6% of the heat capacity. Half is carried by phonons that are faster than 1.9 km/s, and half by those that live longer than 1.7 ps. These medians follow whichever modes still carry the heat, so more scattering can raise them.", "By frequency, in steps of 20 cm⁻¹ from zero, the shares of the heat are 21, 45, 11, 7, 3, 2, 2, 2 and 3%, with 4% above 180. By branch, counted from the lowest at each wavevector, the first 6 carry 27, 26, 24, 1, 2 and 2%, and the other 24 together 19%.", "These are the 8 modes with the largest shares of the heat on this mesh of 891 wavevectors, each with its number of equivalent wavevectors, its frequency, speed and lifetime, and their joint share: branch 3 at q = (1/9, 0, 0), ×6, 21 cm⁻¹, 3.3 km/s, 5.3 ps, 4.1%; branch 3 at q = (0, 0, 1/11), ×2, 12 cm⁻¹, 2.5 km/s, 34 ps, 4.0%; branch 2 at q = (1/9, 0, 1/11), ×6, 13 cm⁻¹, 2.3 km/s, 13 ps, 3.8%; branch 2 at q = (1/9, 0, 0), ×6, 12 cm⁻¹, 2.0 km/s, 9.4 ps, 2.5%; branch 3 at q = (0, 1/9, 1/11), ×6, 21 cm⁻¹, 3.1 km/s, 4.2 ps, 2.4%; branch 1 at q = (0, 1/9, 1/11), ×6, 14 cm⁻¹, 2.3 km/s, 7.2 ps, 2.2%; branch 3 at q = (1/9, 0, 1/11), ×6, 22 cm⁻¹, 3.2 km/s, 3.6 ps, 2.1%; branch 1 at q = (1/9, 1/9, 1/11), ×12, 16 cm⁻¹, 2.2 km/s, 4.2 ps, 1.9%. The modes nearest Γ also stand for the longer waves that the mesh misses, so their shares, and those of the lowest frequencies, depend on the mesh. The four-phonon rates are sampled at random, so the lifetime and share of a mode that is scattered mostly that way can be far off.", "It would be 25% higher without four-phonon scattering, the same with one isotope of each element, and the same by relaxation times, which treat every collision as resisting the flow. Tunnelling between modes gives 37% of it, or 0.17 W/(m K), which is left out of the shares of the heat above. Our own correction for the longest sound waves, which phono3py's mesh samples poorly, gives 6% of the conductivity. In grains of 100 nm, whose walls scatter every phonon, it is 0.43 W/(m K), or 96% as much. That includes 0.17 W/(m K) of tunnelling, which was calculated again with the walls' scattering added to the modes' widths. Of the heat in those grains, tunnelling aside, half is carried below 33 cm⁻¹ and nine tenths below 133, and the lowest three branches carry 75%. With tunnelling, the conductivity within such a grain is 0.37 W/(m K) along a, 0.37 along b and 0.56 along c. Tunnelling isn't calculated again for the mean values without four-phonon scattering and with one isotope of each element, but is held at 0.17 W/(m K).", "By the fitted force constants, the lowest optical mode at Γ is 57 cm⁻¹, moving the atoms mostly perpendicular to c, with 100% of its kinetic energy on Cl; and the lowest mode of the waves that double the cell, at M, is 20 cm⁻¹, moving the atoms mostly along c, with 55% of its kinetic energy on Cl, 29% on Rh and 11% on Rb. Under 40 cm⁻¹ the fit can be off by tens of cm⁻¹, and can hide a weak instability. A mode can be low because its atoms are heavy, so these shares needn't show which atom is held most loosely.", "At 600 K its phonons are strongly damped. Heat then also shifts their frequencies, which is left out, and can change the value by a third or more.", "A separate calculation of its harmonic spectrum, by frozen waves, found no imaginary mode at its own wavevectors."]}, "run_times": {"this_property": ["Drawing of randomly displaced supercells: 1 s on 4 vCPUs (Intel Xeon).", "r²SCAN+rVV10 single point, 38 runs: from 11 s (30 atoms, 2 k-points) to 36 s (50 atoms, 2 k-points) on 4 vCPUs (Intel Xeon), summing to 13 min.", "r²SCAN+rVV10 single point, 62 runs: from 5 s (30 atoms, 2×2×2 k-mesh) to 22 s (50 atoms, 4 k-points) on 16 vCPUs, summing to 8.6 min.", "r²SCAN DFPT permittivity and Born charges with their ground state (10 atoms, 80 k-points, further k-points of its own for the field's response): 9 s on 16 vCPUs (Intel Xeon).", "phono3py and FourPhonon, phonon Boltzmann transport with three-phonon scattering and randomly sampled four-phonon processes, after a fit of force constants to given forces (10 atoms, 891 three-phonon q-points): 4.6 min on 16 vCPUs (AMD EPYC).", "Together these used 4.4 vCPU-hours."]}}